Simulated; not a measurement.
{"formula": "TaRuPtCu", "space_group": "F-43m", "property": "Mössbauer parameters", "of": {"nucleus": "99Ru"}, "method": {"name": "r²SCAN", "program": "dft", "known_error": "In our tests its isomer shifts missed 11 measured ones by 0.06 mm/s on average, of a range of 1.9."}, "notes": ["The parameters are for atoms at rest. Velocities are for the γ ray of 89.4 keV.", "The isomer shift is against Ru metal, from the density at the nucleus by a straight line that is fitted to the measured shifts of 11 sites. Four of those are complex ions, which we calculated in salts of our own choice.", "The values leave out spin–orbit coupling."], "values": {"sites": {"Ru": {"isomer_shift_mm_per_s": -0.35, "quadrupole_coupling_mm_per_s": 0}}}, "structure": {"cell": {"a": 6.152}, "sites": [["Ta", "4a", 0, 0, 0], ["Ru", "4c", 0.25, 0.25, 0.25], ["Pt", "4d", 0.75, 0.75, 0.75], ["Cu", "4b", 0.5, 0.5, 0.5]], "relaxed_in": "r²SCAN", "starting_structure": "a calculated one from the Alexandria database"}, "ground_state": {"method": "r²SCAN", "program": "dft", "energy_above_hull_meV_per_atom": 72, "magnetic_order": "none"}, "notes_on_the_results": {"notes": ["By Löwdin's projections, Ru's d orbitals hold 7.51 electrons. These counts move charge from anions to cations, so they compare only between sites with like neighbours, and to about 0.03 electron."]}, "run_times": {"this_property": ["r²SCAN single point with electric field gradients, 2 runs (4 atoms): 24 s (19×19×19 k-mesh) and 61 s (26×26×26 k-mesh) on 4 vCPUs (Intel Xeon).", "r²SCAN single point (4 atoms, 15×15×15 k-mesh): 18 s on 4 vCPUs (Intel Xeon).", "Together these used 6.9 vCPU-minutes."]}}